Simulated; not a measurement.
{"formula": "Hf2Ni2InSb", "space_group": "I-42d", "property": "dielectric response", "method": {"name": "r²SCAN perturbation theory, at 0 K", "program": "dft"}, "notes": ["In our tests on crystals that have gaps under 1.5 eV and no Pb or Bi, the electronic permittivity was up to 40% off.", "The indices and the reflectance, at normal incidence, hold well below the gap and above the vibrations, and the polarisability is by Clausius and Mossotti's relation. A single permittivity is a mean over directions, and the single index and the reflectance follow from the mean electronic permittivity. The principal indices are listed lowest first, and the birefringence is their spread.", "Tensors have x along a and y in the plane of a and b, and a Born tensor is that of the atom at its site's listed position, with a row for each direction of the field.", "The listed frequencies are harmonic, at Γ and transverse, with each degenerate set given once. Stability away from Γ wasn't calculated.", "The static permittivity is for a cell that keeps its shape, so it leaves out any part from a piezoelectric strain.", "The values leave out spin–orbit coupling.", "The remaining notes are on the crystal's structure and ground state.", "In an intermetallic compound, boride, carbide or silicide of a transition metal, the gap in r²SCAN can be too wide as well as too narrow."], "caution": "Some of these results are doubtful; see the notes after them.", "values": {"static_permittivity": 25.1, "electronic_permittivity": 19.8, "ionic_permittivity": 5.25, "refractive_index": 4.45, "principal_refractive_indices": [4.452, 4.452, 4.457], "birefringence": 0.005, "reflectance_below_the_gap": 0.401, "electronic_polarisability_Å3_per_formula_unit": 23.1, "static_permittivity_tensor": [[25.1, 0, 0], [0, 25.1, 0], [0, 0, 25.0]], "electronic_permittivity_tensor": [[19.8, 0, 0], [0, 19.8, 0], [0, 0, 19.9]], "born_charges_e": [{"site": "Hf", "mean": 2.79, "tensor": [[2.91, 0.38, 0], [0.37, 2.71, 0], [0, 0, 2.74]]}, {"site": "Ni", "mean": -3.69, "tensor": [[-3.7, 0, 0], [0, -3.68, -0.03], [0, -0.38, -3.68]]}, {"site": "In", "mean": 0.65, "tensor": [[0.68, 0.03, 0], [-0.03, 0.68, 0], [0, 0, 0.59]]}, {"site": "Sb", "mean": 1.15, "tensor": [[1.09, -0.08, 0], [0.08, 1.09, 0], [0, 0, 1.29]]}], "infrared_active_frequencies_cm-1": [87, 90, 100, 141, 156, 160, 169, 171, 191, 219, 223, 226, 226, 233], "permittivity_that_each_adds": [0.07, 0.0, 0.01, 0.02, 0.0, 0.0, 0.43, 0.16, 0.12, 0.01, 0.03, 1.46, 2.89, 0.07], "other_optical_frequencies_cm-1": [85, 130, 131, 146, 195, 211, 211, 233, 235], "highest_polar_longitudinal_frequency_cm-1": 251}, "structure": {"cell": {"a": 6.07, "c": 12.166}, "sites": [["Hf", "8c", 0, 0, 0.2454], ["Ni", "8d", 0.2603, 0.25, 0.125], ["In", "4a", 0, 0, 0], ["Sb", "4b", 0, 0, 0.5]], "relaxed_in": "r²SCAN", "starting_structure": "a calculated one from the Open Quantum Materials Database"}, "ground_state": {"method": "r²SCAN", "program": "dft", "energy_above_hull_meV_per_atom": 0, "magnetic_order": "none"}, "notes_on_the_results": {"notes": ["The k-mesh may be coarse for the vibrations. It wasn't refined further, since a small error in their forces would change the static permittivity by under 4%.", "The least direct gap is only 0.49 eV in r²SCAN, whose gaps are usually too narrow, so the electronic permittivity and the figures that grow with it may be too large. In our tests r²SCAN's ε∞ was 7% above measurement in GaAs, but 29% in Cu₂O, whose band edge has d states.", "Of the 5.25 that the ions add to the mean permittivity, 2.89 comes from the vibration at 226 cm⁻¹ (kinetic energy 81% Ni), 1.46 from that at 226 cm⁻¹ (81% Ni and 11% Sb) and 0.43 from that at 169 cm⁻¹ (44% Hf, 29% In and 23% Sb). The polar vibrations' mean frequency, weighted by what each adds and taken over inverse squares, is 216 cm⁻¹. That leaves out those under 169 cm⁻¹, which together add only 0.10.", "The lowest optical vibration's kinetic energy is 67% Hf, 20% In and 13% Sb, and the highest one's 100% Ni."], "on_the_method": {"known_error": "In our tests against measurements, in r²SCAN, electronic permittivities over 5, in transition metals' compounds, were typically 16% too high (12 crystals), and static ones from 20 to 40 were 16% off (20, mostly measured at room temperature)."}}, "run_times": {"this_property": ["r²SCAN DFPT Γ-point phonons, permittivity and Born charges with their ground state (12 atoms, 200 k-points, further k-points of its own for the field's response): 3.3 min on 16 vCPUs (Intel Xeon)."]}}